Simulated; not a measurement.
{"formula": "MgHfWO6", "space_group": "P4_2nm", "property": "dielectric response", "method": {"name": "r²SCAN perturbation theory, at 0 K", "program": "dft", "known_error": "In our tests against measurements, in r²SCAN, electronic permittivities under 5, in transition metals' compounds, were typically 10% off (4 crystals), and static ones from 20 to 40 were 16% off (20, mostly measured at room temperature)."}, "notes": ["The indices and the reflectance, at normal incidence, hold well below the gap and above the vibrations, and the polarisability is by Clausius and Mossotti's relation. A single permittivity is a mean over directions, and the single index and the reflectance follow from the mean electronic permittivity. The principal indices are listed lowest first, and the birefringence is their spread.", "Tensors have x along a and y in the plane of a and b, and a Born tensor is that of the atom at its site's listed position, with a row for each direction of the field. An element's sites are numbered in the structure's order.", "The listed frequencies are harmonic, at Γ and transverse, with each degenerate set given once. Stability away from Γ wasn't calculated.", "The static permittivity is for a cell that keeps its shape, so it leaves out any part from a piezoelectric strain.", "The values leave out spin–orbit coupling.", "The remaining notes are on the crystal's structure and ground state.", "The gap in r²SCAN is typically 20 to 30% too narrow, by our tests."], "structure": {"cell": {"a": 4.739, "c": 9.233}, "sites": [["Mg", "2a", 0, 0, 0], ["Hf", "2a", 0, 0, 0.3316], ["W", "2a", 0, 0, 0.6671], ["O", "4c", 0.1904, 0.1904, 0.5132], ["O", "4c", 0.1922, 0.1922, 0.8213], ["O", "4c", 0.2121, 0.2121, 0.17]], "relaxed_in": "r²SCAN", "starting_structure": "a calculated one from the Alexandria database"}, "values": {"static_permittivity": 28.1, "electronic_permittivity": 4.74, "ionic_permittivity": 23.4, "refractive_index": 2.18, "principal_refractive_indices": [2.151, 2.151, 2.228], "birefringence": 0.077, "reflectance_below_the_gap": 0.137, "electronic_polarisability_Å3_per_formula_unit": 13.7, "static_permittivity_tensor": [[28.5, 0, 0], [0, 28.5, 0], [0, 0, 27.4]], "electronic_permittivity_tensor": [[4.63, 0, 0], [0, 4.63, 0], [0, 0, 4.96]], "born_charges_e": [{"site": "Mg", "mean": 2.43, "tensor": [[2.36, -0.23, 0], [-0.23, 2.36, 0], [0, 0, 2.57]]}, {"site": "Hf", "mean": 5.93, "tensor": [[5.72, -0.65, 0], [-0.65, 5.72, 0], [0, 0, 6.36]]}, {"site": "W", "mean": 7.8, "tensor": [[7.53, -0.71, 0], [-0.71, 7.53, 0], [0, 0, 8.34]]}, {"site": "O1", "mean": -2.52, "tensor": [[-1.84, -0.59, 0.42], [-0.59, -1.84, 0.42], [0.42, 0.42, -3.88]]}, {"site": "O2", "mean": -2.8, "tensor": [[-2.82, -1.48, -1.14], [-1.48, -2.82, -1.14], [-0.87, -0.87, -2.74]]}, {"site": "O3", "mean": -2.76, "tensor": [[-3.14, -1.84, 0.66], [-1.84, -3.14, 0.66], [0.65, 0.65, -2.01]]}], "infrared_active_frequencies_cm-1": [45, 138, 155, 219, 234, 252, 285, 299, 316, 320, 366, 398, 431, 458, 470, 529, 551, 552, 615, 645, 683, 867], "permittivity_that_each_adds": [0.45, 1.44, 3.01, 2.03, 0.06, 6.7, 1.17, 0.19, 4.96, 0.34, 0.27, 0.04, 0.21, 0.28, 0.04, 0.66, 1.35, 0.06, 0.01, 0.01, 0.11, 0.01], "other_optical_frequencies_cm-1": [126, 132, 192, 204, 231, 324, 361, 414, 426, 439, 530, 611, 666, 767, 883], "highest_polar_longitudinal_frequency_cm-1": 877}, "ground_state": {"method": "r²SCAN", "program": "dft", "energy_above_hull_meV_per_atom": 66, "magnetic_order": "none"}, "notes_on_the_results": {"notes": ["Of the 23.4 that the ions add to the mean permittivity, 6.70 comes from the vibration at 252 cm⁻¹ (kinetic energy 61% O and 35% W), 4.96 from that at 316 cm⁻¹ (65% O and 34% W) and 3.01 from that at 155 cm⁻¹ (45% Hf, 23% O, 19% W and 12% Mg). The lowest vibration that adds 0.1 or more is at 45 cm⁻¹ (59% Hf and 39% W), and adds 0.45. The polar vibrations' mean frequency, weighted by what each adds and taken over inverse squares, is 189 cm⁻¹.", "The lowest optical vibration's kinetic energy is 59% Hf and 39% W, and the highest one's 99% O."]}, "run_times": {"this_property": ["r²SCAN DFPT Γ-point phonons, permittivity and Born charges with their ground state (18 atoms, 64 k-points, further k-points of its own for the field's response): 38 s on 16 vCPUs (AMD EPYC)."]}}